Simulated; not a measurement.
{"formula": "Sr2CaPd4Sn3", "space_group": "P-4m2", "property": "optical response and colour of a metal", "method": {"name": "r²SCAN", "program": "dft", "known_error": "In our tests on 21 metals, its reflectance near 633 nm missed the measured one by 4 percentage points in the median, but by 19 to 28 in copper, TiN and AuAl₂, and in an earlier test by 38 in VN."}, "notes": ["The spectrum is that of independent particles, without local fields or spin–orbit coupling. The free electrons' damping isn't calculated, but taken as 0.1 eV. The transitions between bands are smeared by 0.1 eV, and their lifetimes, which would smooth peaks and dips, are left out.", "A reflectance is a flat surface's at normal incidence, and the colour is that of its mirror reflection in daylight. They and ε are means over polarisations. The film is free-standing and has that mean ε, and the sunlight is AM1.5G. The sphere is far smaller than the wavelength, and a value for a range is a mean over photon energy.", "The lowest plasmon is taken as the first energy at which ε₁ rises through zero with an ε₂ under 2, or under 5 if that zero is sharp. The strongest peak of energy loss can lie far higher. Over 8 eV ε₁ often grazes zero, so the plasmon can be many eV wide, and another zero could have counted. Its energy hasn't been tested against measurement."], "values": {"unscreened_plasma_energy_of_free_electrons_eV": 3.67, "least_unscreened_plasma_energy_over_polarisations_eV": 2.71, "polarisation_of_plasmon_and_onset": "across c", "lowest_plasmon_eV": 11.76, "interband_onset_eV": null, "reflectance_percent": {"450 nm": 40, "550 nm": 48, "633 nm": 60, "650 nm": 60}, "permittivity_at_633_nm": {"ε1": -6.4, "ε2": 9.2}, "interband_ε2": {"0.5 eV": 65, "0.75 eV": 46, "1 eV": 31, "1.25 eV": 21, "1.5 eV": 15, "2 eV": 8.4, "3 eV": 8.2, "5 eV": 5.0}, "plasmonic_quality_−ε1/ε2_at_633_nm": 0.7, "colour_CIELAB": {"L*": 75, "a*": 8, "b*": 11, "C*": 14}, "sunlight_absorbed_by_an_opaque_piece_percent": 41, "daylight_through_a_10_nm_film_percent": 50, "width_of_hyperbolic_range_eV": 0.0, "absorption_of_a_small_sphere_in_water_um2_per_um3": {"400 to 700 nm": 28, "700 to 1350 nm": 7.9}, "mean_interband_ε2_from_800_to_2500_nm": 33}, "structure": {"cell": {"a": 4.655, "c": 11.114}, "sites": [["Sr", "2g", 0, 0.5, 0.2699], ["Ca", "1a", 0, 0, 0], ["Pd", "1c", 0.5, 0.5, 0.5], ["Pd", "1d", 0, 0, 0.5], ["Pd", "2g", 0, 0.5, 0.8567], ["Sn", "1b", 0.5, 0.5, 0], ["Sn", "2g", 0, 0.5, 0.6192]], "relaxed_in": "r²SCAN", "starting_structure": "a calculated one from the Alexandria database"}, "ground_state": {"method": "r²SCAN", "program": "dft", "energy_above_hull_meV_per_atom": 28, "magnetic_order": "none"}, "notes_on_the_results": {"notes": ["The free electrons' plasma energy is 3.67 eV (4.1 across c and 2.7 along c). The plasmon is given for light polarised across c, where the crystal conducts best. That polarisation's ε₁ first rises through zero at 2.27 eV, but with an ε₂ of 7.1 that is too damped to count as a plasmon. The lowest zero that is sharp, or has little loss, is the plasmon at 11.76 eV.", "Up to 8 eV, the mean ε₂ of the transitions between bands has a local peak of 8.9 at 2.8 eV. For light polarised across c, the ε₂ of the transitions between bands is already over 1 at 0.3 eV, the lowest energy that is looked at, so no onset is given. A clear window, in which it stays under 1 just above the plasmon, is looked for only where the plasmon lies under 5 eV.", "At 633 nm, by axis, ε is −3.0 + 10i across c and −13 + 6.8i along c. Depending on the polarisation, it reflects 50% across c and 79% along c, a contrast of 29 points.", "Between 0.5 and 5 eV, a small sphere of it in water absorbs with its most prominent peak at 2.38 eV, where its cross-section for each volume is 35 μm² per μm³ and ε is −4.3 + 4.5i for the polarisation that absorbs most. By 5 eV that cross-section has risen further, to 81. The sphere's plasmon needs ε₁ near −3.5 and a small ε₂.", "From 3.32 eV to 5.31 eV, ε₁ is negative for one polarisation and positive for another, and that is the widest of several such stretches. But to count as hyperbolic it has to be larger in size than ε₂ in both, and no such range is 0.05 eV wide. Within that stretch it comes nearest at 4.45 eV, where ε is 0.63 + 5.9i across c and −0.63 + 5.8i along c."]}, "run_times": {"this_property": ["r²SCAN single point with independent-particle optics (10 atoms, 256 k-points, 128-point k-mesh for the optics, 179 bands, k·p interpolation between the k-points): 2.6 min on 4 vCPUs (AMD EPYC)."]}}